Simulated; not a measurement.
{"formula": "Tl2ZrCl5F", "space_group": "I4mm", "property": "effective masses", "method": {"name": "r²SCAN+rVV10 without spin–orbit coupling or phonons, as the bare bands' conductivity masses, averaged over each edge's carriers at 300 K", "program": "The DFT code and BoltzTraP2 26.3.1", "known_error": "In our tests against HSE06 with spin–orbit coupling, r²SCAN's mean masses were 8% off for the electrons of 12 semiconductors and 13% off for the holes of nine, which were mostly too light."}, "notes": ["A carrier's mass is the harmonic mean over directions.", "The distance to the next band is the least at one k-point, among the states within 0.1 eV of the edge.", "Spin–orbit coupling on its heavy atoms can change the masses markedly.", "Coordinates of k are in the reciprocal axes of the conventional cell.", "The remaining notes are on the crystal's structure and ground state.", "The gap of a halide in r²SCAN+rVV10 is typically 25 to 35% too narrow, by our tests."], "structure": {"cell": {"a": 7.05, "c": 9.457}, "sites": [["Tl", "4b", 0, 0.5, 0], ["Zr", "2a", 0, 0, 0.2542], ["Cl", "2a", 0, 0, 0.9927], ["Cl", "8c", 0.2485, 0.2485, 0.247], ["F", "2a", 0, 0, 0.4603]], "relaxed_in": "r²SCAN+rVV10", "starting_structure": "a calculated one from the Alexandria database"}, "values": {"electron_mass_mₑ": 1.8, "electron_masses_by_direction_mₑ": {"in the ab plane": 1.3, "along c": 7.2}, "electron_density_of_states_mass_mₑ": 2.2, "effective_density_of_conduction_states_at_300_K_per_cm3": 8.4e+19, "conduction_bottom_at": "Γ", "distance_to_the_next_conduction_band_eV": 0.47, "hole_mass_mₑ": 0.94, "hole_masses_by_direction_mₑ": {"in the ab plane": 1.2, "along c": 0.69}, "hole_density_of_states_mass_mₑ": 0.99, "effective_density_of_valence_states_at_300_K_per_cm3": 2.5e+19, "valence_top_at": "zone-boundary point k = (0, 0, 1)", "distance_to_the_next_valence_band_eV": 0.15}, "ground_state": {"method": "r²SCAN+rVV10", "program": "dft", "energy_above_hull_meV_per_atom": 41, "magnetic_order": "none"}, "run_times": {"this_property": ["r²SCAN+rVV10 single point with band energies (9 atoms, 75 k-points, bands at 30 k-points): 12 s on 4 vCPUs (Intel Xeon).", "r²SCAN+rVV10 single point with band energies, 4 runs (9 atoms, 75 k-points): from 15 s to 30 s (both of those: bands at 320 k-points) on 16 vCPUs, summing to 77 s.", "BoltzTraP2, band interpolation and Boltzmann transport (9 atoms, 4 bands, 346 irreducible k-points): 5 s on 4 vCPUs (Intel Xeon).", "Together these used 22 vCPU-minutes."]}}